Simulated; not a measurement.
{"formula": "K2TcBr2F4", "space_group": "C2/m", "property": "effective masses", "method": {"name": "r²SCAN without spin–orbit coupling or phonons, as the bare bands' conductivity masses, averaged over each edge's carriers at 300 K", "program": "The DFT code and BoltzTraP2 26.3.1"}, "notes": ["A carrier's mass is the harmonic mean over directions.", "The distance to the next band is the least at one k-point, among the states within 0.1 eV of the edge.", "The moments are held in their order, which a real crystal may have lost at 300 K. Another order, even of nearly the same energy, can halve or double a heavy mass.", "Values are capped at 50 mₑ. A heavier mass is only rough, and the interpolation's noise can make it far too light.", "The remaining notes are on the crystal's structure and ground state.", "r²SCAN can choose the wrong magnetic order, or give one to a crystal that really has none."], "caution": "Some of these results are doubtful; see the notes after them.", "values": {"electron_mass_mₑ": 25, "electron_masses_by_direction_mₑ": {"at 9° from [10−1]": 14, "along b": 26, "at 30° from the normal to the ab plane": "over 50"}, "electron_density_of_states_mass_mₑ": 11, "effective_density_of_conduction_states_at_300_K_per_cm3": 9.2e+20, "distance_to_the_next_conduction_band_of_its_spin_eV": 0.0, "hole_mass_mₑ": 15, "hole_masses_by_direction_mₑ": {"along b": 5.0, "normal to the ab plane": "over 50", "along a": "over 50"}, "hole_density_of_states_mass_mₑ": 14, "effective_density_of_valence_states_at_300_K_per_cm3": 1.4e+21, "distance_to_the_next_valence_band_of_its_spin_eV": 0.19}, "structure": {"cell": {"a": 12.568, "b": 6.084, "c": 5.039, "beta": 92.19}, "sites": [["K", "4i", 0.3768, 0, 0.3539], ["Tc", "2a", 0, 0, 0], ["Br", "4i", 0.186, 0, 0.8227], ["F", "8j", 0.0434, 0.2353, 0.2414]], "relaxed_in": "r²SCAN", "starting_structure": "a calculated one from the Alexandria database"}, "ground_state": {"method": "r²SCAN", "program": "dft", "energy_above_hull_meV_per_atom": 50, "magnetic_order": "antiferromagnetic"}, "notes_on_the_results": {"notes": ["Electrons: 14.0 mₑ at 9° from [10−1], 26.3 along b and 110 at 30° from the normal to the ab plane, with a harmonic mean of 25.3. Their density-of-states mass, with all bands and valleys, is 11.1 mₑ. At the edge's own wavevector, the next band of its spin lies 0.11 eV higher. Among the states within 0.1 eV of the edge, that vertical distance falls to zero.", "Holes: 5.02 mₑ along b, 440 normal to the ab plane and 6900 along a, with a harmonic mean of 14.9. Their density-of-states mass, with all bands and valleys, is 14.3 mₑ. At the edge's own wavevector, the next band of its spin lies 0.31 eV lower. Among the states within 0.1 eV of the edge, that vertical distance falls to about 0.19 eV.", "The gap of these bands, 2.22 eV, is well under HSE06's, 3.71, so their edges may be other states than the real ones, or have other shapes.", "The magnetic cell is twice as large as the crystal's primitive cell. That folds the bands, so the next band can be the same one, brought from another wavevector.", "The remaining notes are on the crystal's structure and ground state.", "Without a U, the gap in r²SCAN of a compound with moments on an open d shell can be several times too narrow."], "on_the_method": {"known_error": "We have no test on magnets or on bands as narrow as its electrons' and holes', whose masses depend strongly on the functional, and whose real carriers often hop as small polarons."}}, "run_times": {"this_property": ["r²SCAN single point with band energies, 4 runs (18 atoms, 96 k-points, spin-polarised): from 45 s (bands at 43 k-points) to 93 s (bands at 320 k-points) on 16 vCPUs (Intel Xeon), summing to 4.3 min.", "BoltzTraP2, band interpolation and Boltzmann transport (18 atoms, 12 bands, 196 irreducible k-points): 6 s on 4 vCPUs (AMD EPYC).", "Together these used 69 vCPU-minutes."]}}